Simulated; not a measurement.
{"formula": "Ba2Pt4AuSn3", "space_group": "P-4m2", "property": "optical response and colour of a metal", "method": {"name": "r²SCAN", "program": "dft", "known_error": "In our tests on 21 metals, its reflectance near 633 nm missed the measured one by 4 percentage points in the median, but by 19 to 28 in copper, TiN and AuAl₂, and in an earlier test by 38 in VN."}, "notes": ["The spectrum is that of independent particles, without local fields or spin–orbit coupling. The free electrons' damping isn't calculated, but taken as 0.1 eV. The transitions between bands are smeared by 0.1 eV, and their lifetimes, which would smooth peaks and dips, are left out.", "A reflectance is a flat surface's at normal incidence, and the colour is that of its mirror reflection in daylight. They and ε are means over polarisations. The film is free-standing and has that mean ε, and the sunlight is AM1.5G. The sphere is far smaller than the wavelength, and a value for a range is a mean over photon energy.", "The lowest plasmon is taken as the first energy at which ε₁ rises through zero with an ε₂ under 2, or under 5 if that zero is sharp. The strongest peak of energy loss can lie far higher. Over 8 eV ε₁ often grazes zero, so the plasmon can be many eV wide, and another zero could have counted. Its energy hasn't been tested against measurement."], "values": {"unscreened_plasma_energy_of_free_electrons_eV": 4.28, "least_unscreened_plasma_energy_over_polarisations_eV": 2.71, "polarisation_of_plasmon_and_onset": "across c", "lowest_plasmon_eV": 11.45, "interband_onset_eV": null, "reflectance_percent": {"450 nm": 46, "550 nm": 54, "633 nm": 57, "650 nm": 57}, "permittivity_at_633_nm": {"ε1": -4.8, "ε2": 15}, "interband_ε2": {"0.5 eV": 62, "0.75 eV": 41, "1 eV": 29, "1.25 eV": 20, "1.5 eV": 17, "2 eV": 14, "3 eV": 8.0, "5 eV": 6.3}, "plasmonic_quality_−ε1/ε2_at_633_nm": 0.32, "colour_CIELAB": {"L*": 78, "a*": 2, "b*": 9, "C*": 9}, "sunlight_absorbed_by_an_opaque_piece_percent": 40, "daylight_through_a_10_nm_film_percent": 36, "width_of_hyperbolic_range_eV": 0.0, "absorption_of_a_small_sphere_in_water_um2_per_um3": {"400 to 700 nm": 25, "700 to 1350 nm": 6.8}, "mean_interband_ε2_from_800_to_2500_nm": 31}, "structure": {"cell": {"a": 4.754, "c": 10.607}, "sites": [["Ba", "2g", 0, 0.5, 0.2539], ["Pt", "1a", 0, 0, 0], ["Pt", "1b", 0.5, 0.5, 0], ["Pt", "2g", 0, 0.5, 0.6311], ["Au", "1c", 0.5, 0.5, 0.5], ["Sn", "1d", 0, 0, 0.5], ["Sn", "2g", 0, 0.5, 0.8815]], "relaxed_in": "r²SCAN", "starting_structure": "a calculated one from the Alexandria database"}, "ground_state": {"method": "r²SCAN", "program": "dft", "energy_above_hull_meV_per_atom": 41, "magnetic_order": "none"}, "notes_on_the_results": {"notes": ["The free electrons' plasma energy is 4.28 eV (4.9 across c and 2.7 along c). The plasmon is given for light polarised across c, where the crystal conducts best. That polarisation's ε₁ first rises through zero at 3.88 eV, but with an ε₂ of 5.9 that is too damped to count as a plasmon. The lowest zero that is sharp, or has little loss, is the plasmon at 11.45 eV.", "Up to 8 eV, the mean ε₂ of the transitions between bands has a local peak of 6.7 at 5.3 eV. For light polarised across c, the ε₂ of the transitions between bands is already over 1 at 0.3 eV, the lowest energy that is looked at, so no onset is given. A clear window, in which it stays under 1 just above the plasmon, is looked for only where the plasmon lies under 5 eV.", "At 633 nm, depending on the polarisation, it reflects 56% across c and 59% along c, a contrast of 3 points.", "The absorption of a small sphere of it in water has no strong, clear peak between 0.5 and 5 eV. The sphere's plasmon needs ε₁ near −3.5 and a small ε₂.", "From 7.21 eV to 7.87 eV, ε₁ is negative for one polarisation and positive for another, and that is the widest of several such stretches. But to count as hyperbolic it has to be larger in size than ε₂ in both, and no such range is 0.05 eV wide. Within that stretch it comes nearest at 7.61 eV, where ε is −0.30 + 4.1i across c and 0.31 + 4.3i along c."]}, "run_times": {"this_property": ["r²SCAN single point with independent-particle optics (10 atoms, 256 k-points, 128-point k-mesh for the optics, 178 bands, k·p interpolation between the k-points): 2.9 min on 4 vCPUs (AMD EPYC)."]}}